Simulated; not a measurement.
{"formula": "BaCa2LaAu", "space_group": "P4/mmm", "property": "electric field gradients and quadrupole couplings", "method": {"name": "r²SCAN", "program": "dft", "known_error": "These runs use's own PAW data, which differ from the ground state's."}, "notes": ["The gradients are for atoms at rest. Vzz is the tensor's principal value of largest size. A coupling is the size of eQVzz/h, for the isotope's tabulated quadrupole moment Q (Stone, IAEA, INDC(NDS)-0833, 2021).", "Spin–orbit coupling is left out, which can move the gradients at and beside Au. In our tests it moved some heavy elements' by next to nothing, and Bi's in Bi₂Se₃ by over half."], "caution": "Some of these results are doubtful; see the notes after them.", "structure": {"cell": {"a": 5.969, "c": 5.836}, "sites": [["Ba", "1a", 0, 0, 0], ["Ca", "2e", 0, 0.5, 0.5], ["La", "1c", 0.5, 0.5, 0], ["Au", "1d", 0.5, 0.5, 0.5]], "relaxed_in": "r²SCAN", "starting_structure": "a calculated one from the Alexandria database"}, "values": {"sites": {"Ba": {"Vzz_1e21_V_per_m2": 1.41, "asymmetry": 0.0, "isotope": "137Ba", "quadrupole_coupling_size_MHz": 8.02, "highest_NQR_line_MHz": 4.01}, "Ca": {"Vzz_1e21_V_per_m2": -5.07, "asymmetry": 0.09, "isotope": "43Ca", "quadrupole_coupling_size_MHz": 5.0, "highest_NQR_line_MHz": 1.07}, "La": {"Vzz_1e21_V_per_m2": -9.44, "asymmetry": 0.0, "isotope": "139La", "quadrupole_coupling_size_MHz": 47.0, "highest_NQR_line_MHz": 10.1}, "Au": {"Vzz_1e21_V_per_m2": 38.2, "asymmetry": 0.0, "Vzz_axis": "along c (towards a neighbouring La)", "isotope": "197Au", "quadrupole_coupling_size_MHz": 505, "highest_NQR_line_MHz": 252}}}, "ground_state": {"method": "r²SCAN", "program": "dft", "energy_above_hull_meV_per_atom": null, "magnetic_order": null}, "notes_on_the_results": {"notes": ["By Löwdin's projections in the DFT code, Au's d orbitals hold 9.58 electrons, and dxy + dx²−y² − (dxz + dyz)/2 − dz² is +0.08, with z along the axis of Vzz. These counts move charge from anions to cations, so they compare only between sites with like neighbours, and to about 0.03 electron. A positive imbalance makes Vzz more positive, but uneven p orbitals, which aren't counted, often outweigh it.", "The gradient at Au is less sure than the known error says. Those of linear gold(I) were 11 to 38% too small, and those of square-planar gold(III) up to 1.9 mm/s off, most of all where the measured one is near zero.", "At Ba, Ca and La, a coarser mesh of k-points may change the gradient by up to a quarter, or by 0.04 × 10²¹ V/m² where it is small.", "The remaining notes are on the crystal's structure and ground state.", "We don't give the energy above the hull, which is in doubt."]}, "run_times": {"this_property": ["r²SCAN single point with electric field gradients (5 atoms, 1,936 k-points): 42 s on 4 vCPUs (Intel Xeon).", "r²SCAN single point with electric field gradients on a coarser k-mesh as a check (5 atoms, 896 k-points): 40 s on 4 vCPUs (Intel Xeon).", "r²SCAN single point (5 atoms, 432 k-points): 22 s on 4 vCPUs (Intel Xeon).", "Together these used 6.9 vCPU-minutes."]}}